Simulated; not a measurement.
{"series": "Wet etching by H₃PO₄, with 3 further water molecules: MF₃–OM(OH)₃", "what_changes": "the element M", "about": "These values are gathered from the members' own records, and the series may have further members that aren't given here. A pair of members is compared in the methods that have both. The methods disagree on it if two put it in opposite orders, each by more than any stated margin, and it's otherwise too close to tell if one is within that margin. Signs are counted likewise. A percentage is null where the mean size is within the margin. Agreement between methods doesn't show that they're right.", "quantities": [{"quantity": "the free-energy barrier at 25 °C, in kJ/mol, as the largest rise from the separate reactants, their complex or an intermediate", "methods_and_checks": ["Each cluster is a free molecule, whose name gives the bond that breaks after a dash, or as atoms 1 and 2 of its SMILES, and one step's rate isn't a film's etch rate. The functionals' values are def2-TZVPD single points by PySCF 2.15.1, in SMD water unless another continuum is named, on B3LYP-D4's structures, which a learned potential proposed, and with B3LYP-D4's vibrations. Any CCSD(T) is Psi4 1.11's DLPNO, with MP2's correction to the basis limit and ωB97M-V's solvation. The separate reactants are the cluster alone, and the etchant with its waters, each at 1 mol/L but for water, which is pure. Every method's barrier is along the path whose top is the lowest found by ωB97M-V, though it may start from a minimum beside that path, and every method's highest free energy is on that same path, which needn't be the lowest by the other methods. These calculations missed their check against measurements. ωB97M-V's barriers are 13 kJ/mol (17%) off on average for molecules in water, and order 49 of 53 clearly different pairs rightly, but its differences are about as far off as the measured ones are large. Against films' etch rates it's 27 kJ/mol (30%) off for Si, Ge and their compounds, and 44 (54%) too low for metals' oxides. It orders only 24 of 35 clear pairs of films rightly, and wrongly makes nitride faster than silica in dilute HF, and Ge slower than Si in H₂O₂.", {"for": ["SnF₃–OSn(OH)₃", "TiF₃–OTi(OH)₃", "ZrF₃–OZr(OH)₃", "HfF₃–OHf(OH)₃"], "about": "A metal starts with at most four neighbours here, fewer than it has in many solids, and so may react far more easily than its film. Its levels include its uptake of water, which is taken to be fast, so they aren't like for like with a nonmetal's. It can take up only the case's own few waters, which it shares with any second metal, so it may still have too few."}], "members": [{"member": "SiF₃–OSi(OH)₃", "note": "Associative.", "ωB97M-V": 40.8, "PBE0-D3(BJ)": 44.6, "r²SCAN-D4": 34.1, "LC-ωPBE-D3(BJ)": 41.8, "ωB97M-V in C-PCM": 48.8}, {"member": "GeF₃–OGe(OH)₃", "note": "Associative.", "ωB97M-V": 48.5, "PBE0-D3(BJ)": 46.0, "r²SCAN-D4": 46.1, "LC-ωPBE-D3(BJ)": 49.0, "ωB97M-V in C-PCM": 60.8}, {"member": "SnF₃–OSn(OH)₃", "note": "Binding first. Its record lists a doubt.", "ωB97M-V": 72.4, "PBE0-D3(BJ)": 64.0, "r²SCAN-D4": 69.3, "LC-ωPBE-D3(BJ)": 71.3, "ωB97M-V in C-PCM": 78.0}, {"member": "TiF₃–OTi(OH)₃", "note": "Binding first.", "ωB97M-V": 50.3, "PBE0-D3(BJ)": 46.9, "r²SCAN-D4": 45.6, "LC-ωPBE-D3(BJ)": 49.0, "ωB97M-V in C-PCM": 52.3}, {"member": "ZrF₃–OZr(OH)₃", "note": "Binding first. Its record lists a doubt.", "ωB97M-V": 43.6, "PBE0-D3(BJ)": 49.6, "r²SCAN-D4": 44.9, "LC-ωPBE-D3(BJ)": 47.6, "ωB97M-V in C-PCM": 55.5}, {"member": "HfF₃–OHf(OH)₃", "note": "Binding first.", "ωB97M-V": 53.2, "PBE0-D3(BJ)": 44.1, "r²SCAN-D4": 44.9, "LC-ωPBE-D3(BJ)": 51.9, "ωB97M-V in C-PCM": 62.1}], "agreement": {"margin": 4.0, "all methods": {"on_each_member's_sign": {"agree": 6, "disagree": 0}, "on_each_pair's_order": {"agree": 5, "disagree": 1, "too_close_to_tell": 9}}, "PBE0-D3(BJ) against ωB97M-V": {"on_each_member's_sign": {"agree": 6, "disagree": 0}, "on_each_pair's_order": {"agree": 5, "disagree": 1, "too_close_to_tell": 9}, "mean_difference": -2.27, "mean_absolute_difference_as_percent_of_the_mean_size": 10.8, "mean_absolute_difference_in_changes_between_members_as_percent_of_their_mean_size": 59.9}, "r²SCAN-D4 against ωB97M-V": {"on_each_member's_sign": {"agree": 6, "disagree": 0}, "on_each_pair's_order": {"agree": 8, "disagree": 0, "too_close_to_tell": 7}, "mean_difference": -3.98, "mean_absolute_difference_as_percent_of_the_mean_size": 8.6, "mean_absolute_difference_in_changes_between_members_as_percent_of_their_mean_size": 33.1}, "LC-ωPBE-D3(BJ) against ωB97M-V": {"on_each_member's_sign": {"agree": 6, "disagree": 0}, "on_each_pair's_order": {"agree": 9, "disagree": 0, "too_close_to_tell": 6}, "mean_difference": 0.3, "mean_absolute_difference_as_percent_of_the_mean_size": 3.0, "mean_absolute_difference_in_changes_between_members_as_percent_of_their_mean_size": 18.6}, "ωB97M-V in C-PCM against ωB97M-V": {"on_each_member's_sign": {"agree": 6, "disagree": 0}, "on_each_pair's_order": {"agree": 9, "disagree": 0, "too_close_to_tell": 6}, "mean_difference": 8.12, "mean_absolute_difference_as_percent_of_the_mean_size": 15.8, "mean_absolute_difference_in_changes_between_members_as_percent_of_their_mean_size": 37.8}}}, {"quantity": "the path's highest free energy above the separate reactants at 25 °C, in kJ/mol", "methods_and_checks": ["Each cluster is a free molecule, whose name gives the bond that breaks after a dash, or as atoms 1 and 2 of its SMILES, and one step's rate isn't a film's etch rate. The functionals' values are def2-TZVPD single points by PySCF 2.15.1, in SMD water unless another continuum is named, on B3LYP-D4's structures, which a learned potential proposed, and with B3LYP-D4's vibrations. Any CCSD(T) is Psi4 1.11's DLPNO, with MP2's correction to the basis limit and ωB97M-V's solvation. The separate reactants are the cluster alone, and the etchant with its waters, each at 1 mol/L but for water, which is pure. Every method's barrier is along the path whose top is the lowest found by ωB97M-V, though it may start from a minimum beside that path, and every method's highest free energy is on that same path, which needn't be the lowest by the other methods. These calculations missed their check against measurements. ωB97M-V's barriers are 13 kJ/mol (17%) off on average for molecules in water, and order 49 of 53 clearly different pairs rightly, but its differences are about as far off as the measured ones are large. Against films' etch rates it's 27 kJ/mol (30%) off for Si, Ge and their compounds, and 44 (54%) too low for metals' oxides. It orders only 24 of 35 clear pairs of films rightly, and wrongly makes nitride faster than silica in dilute HF, and Ge slower than Si in H₂O₂.", {"for": ["SnF₃–OSn(OH)₃", "TiF₃–OTi(OH)₃", "ZrF₃–OZr(OH)₃", "HfF₃–OHf(OH)₃"], "about": "A metal starts with at most four neighbours here, fewer than it has in many solids, and so may react far more easily than its film. Its levels include its uptake of water, which is taken to be fast, so they aren't like for like with a nonmetal's. It can take up only the case's own few waters, which it shares with any second metal, so it may still have too few."}], "members": [{"member": "SiF₃–OSi(OH)₃", "ωB97M-V": 40.8, "PBE0-D3(BJ)": 44.6, "r²SCAN-D4": 34.1, "LC-ωPBE-D3(BJ)": 41.8, "ωB97M-V in C-PCM": 48.8}, {"member": "GeF₃–OGe(OH)₃", "ωB97M-V": 14.8, "PBE0-D3(BJ)": 11.9, "r²SCAN-D4": 7.3, "LC-ωPBE-D3(BJ)": 17.8, "ωB97M-V in C-PCM": 15.8}, {"member": "SnF₃–OSn(OH)₃", "ωB97M-V": -114.1, "PBE0-D3(BJ)": -101.9, "r²SCAN-D4": -126.8, "LC-ωPBE-D3(BJ)": -111.4, "ωB97M-V in C-PCM": -112.6}, {"member": "TiF₃–OTi(OH)₃", "ωB97M-V": -14.1, "PBE0-D3(BJ)": 4.3, "r²SCAN-D4": -18.1, "LC-ωPBE-D3(BJ)": -3.9, "ωB97M-V in C-PCM": -22.9}, {"member": "ZrF₃–OZr(OH)₃", "ωB97M-V": -89.6, "PBE0-D3(BJ)": -70.2, "r²SCAN-D4": -89.8, "LC-ωPBE-D3(BJ)": -86.0, "ωB97M-V in C-PCM": -119.2}, {"member": "HfF₃–OHf(OH)₃", "ωB97M-V": -111.1, "PBE0-D3(BJ)": -92.9, "r²SCAN-D4": -109.2, "LC-ωPBE-D3(BJ)": -108.4, "ωB97M-V in C-PCM": -132.2}], "agreement": {"margin": 4.0, "all methods": {"on_each_member's_sign": {"agree": 5, "disagree": 1}, "on_each_pair's_order": {"agree": 13, "disagree": 2}}, "PBE0-D3(BJ) against ωB97M-V": {"on_each_member's_sign": {"agree": 5, "disagree": 1}, "on_each_pair's_order": {"agree": 14, "disagree": 0, "too_close_to_tell": 1}, "mean_difference": 11.5, "mean_absolute_difference_as_percent_of_the_mean_size": 19.5, "mean_absolute_difference_in_changes_between_members_as_percent_of_their_mean_size": 13.1}, "r²SCAN-D4 against ωB97M-V": {"on_each_member's_sign": {"agree": 6, "disagree": 0}, "on_each_pair's_order": {"agree": 14, "disagree": 0, "too_close_to_tell": 1}, "mean_difference": -4.87, "mean_absolute_difference_as_percent_of_the_mean_size": 8.6, "mean_absolute_difference_in_changes_between_members_as_percent_of_their_mean_size": 7.9}, "LC-ωPBE-D3(BJ) against ωB97M-V": {"on_each_member's_sign": {"agree": 5, "disagree": 0, "too_close_to_tell": 1}, "on_each_pair's_order": {"agree": 14, "disagree": 0, "too_close_to_tell": 1}, "mean_difference": 3.87, "mean_absolute_difference_as_percent_of_the_mean_size": 6.0, "mean_absolute_difference_in_changes_between_members_as_percent_of_their_mean_size": 4.0}, "ωB97M-V in C-PCM against ωB97M-V": {"on_each_member's_sign": {"agree": 6, "disagree": 0}, "on_each_pair's_order": {"agree": 13, "disagree": 1, "too_close_to_tell": 1}, "mean_difference": -8.17, "mean_absolute_difference_as_percent_of_the_mean_size": 18.2, "mean_absolute_difference_in_changes_between_members_as_percent_of_their_mean_size": 21.6}}}, {"quantity": "the free energy of the whole reaction with the neutral reagent, between separate molecules with no explicit water at 25 °C, in kJ/mol", "methods_and_checks": ["Each cluster is a free molecule, whose name gives the bond that breaks after a dash, or as atoms 1 and 2 of its SMILES, and one step's rate isn't a film's etch rate. The functionals' values are def2-TZVPD single points by PySCF 2.15.1, in SMD water unless another continuum is named, on B3LYP-D4's structures, which a learned potential proposed, and with B3LYP-D4's vibrations. Any CCSD(T) is Psi4 1.11's DLPNO, with MP2's correction to the basis limit and ωB97M-V's solvation. The separate reactants are the cluster alone, and the etchant with its waters, each at 1 mol/L but for water, which is pure.", "Against eight measured equilibria, ωB97M-V's net reactions are 28 kJ/mol (109%) too favourable for the four in which HF replaces a borate's OH, and 6 (47%) off on average for the rest."], "members": [{"member": "SiF₃–OSi(OH)₃", "ωB97M-V": 23.7, "PBE0-D3(BJ)": 23.8, "r²SCAN-D4": 23.9, "LC-ωPBE-D3(BJ)": 24.0, "CCSD(T)": 24.0, "ωB97M-V in C-PCM": 25.8}, {"member": "GeF₃–OGe(OH)₃", "ωB97M-V": 15.2, "PBE0-D3(BJ)": 14.8, "r²SCAN-D4": 15.2, "LC-ωPBE-D3(BJ)": 14.9, "CCSD(T)": 15.6, "ωB97M-V in C-PCM": 18.4}, {"member": "SnF₃–OSn(OH)₃", "ωB97M-V": 10.0, "PBE0-D3(BJ)": 10.1, "r²SCAN-D4": 10.8, "LC-ωPBE-D3(BJ)": 8.9, "CCSD(T)": 11.6, "ωB97M-V in C-PCM": 13.1}, {"member": "TiF₃–OTi(OH)₃", "ωB97M-V": 25.0, "PBE0-D3(BJ)": 24.8, "r²SCAN-D4": 25.1, "LC-ωPBE-D3(BJ)": 23.7, "CCSD(T)": 33.1, "ωB97M-V in C-PCM": 30.0}, {"member": "ZrF₃–OZr(OH)₃", "ωB97M-V": 1.6, "PBE0-D3(BJ)": 3.2, "r²SCAN-D4": 5.1, "LC-ωPBE-D3(BJ)": -1.2, "CCSD(T)": 5.1, "ωB97M-V in C-PCM": 14.9}, {"member": "HfF₃–OHf(OH)₃", "ωB97M-V": 1.5, "PBE0-D3(BJ)": 2.7, "r²SCAN-D4": 4.7, "LC-ωPBE-D3(BJ)": -1.4, "CCSD(T)": 4.7, "ωB97M-V in C-PCM": 19.1}], "agreement": {"margin": 4.0, "all methods": {"on_each_member's_sign": {"agree": 4, "disagree": 0, "too_close_to_tell": 2}, "on_each_pair's_order": {"agree": 8, "disagree": 1, "too_close_to_tell": 6}}, "PBE0-D3(BJ) against ωB97M-V": {"on_each_member's_sign": {"agree": 4, "disagree": 0, "too_close_to_tell": 2}, "on_each_pair's_order": {"agree": 13, "disagree": 0, "too_close_to_tell": 2}, "mean_difference": 0.4, "mean_absolute_difference_as_percent_of_the_mean_size": 4.7, "mean_absolute_difference_in_changes_between_members_as_percent_of_their_mean_size": 7.5}, "r²SCAN-D4 against ωB97M-V": {"on_each_member's_sign": {"agree": 4, "disagree": 0, "too_close_to_tell": 2}, "on_each_pair's_order": {"agree": 13, "disagree": 0, "too_close_to_tell": 2}, "mean_difference": 1.3, "mean_absolute_difference_as_percent_of_the_mean_size": 10.1, "mean_absolute_difference_in_changes_between_members_as_percent_of_their_mean_size": 14.5}, "LC-ωPBE-D3(BJ) against ωB97M-V": {"on_each_member's_sign": {"agree": 4, "disagree": 0, "too_close_to_tell": 2}, "on_each_pair's_order": {"agree": 13, "disagree": 0, "too_close_to_tell": 2}, "mean_difference": -1.35, "mean_absolute_difference_as_percent_of_the_mean_size": 11.3, "mean_absolute_difference_in_changes_between_members_as_percent_of_their_mean_size": 12.5}, "CCSD(T) against ωB97M-V": {"on_each_member's_sign": {"agree": 4, "disagree": 0, "too_close_to_tell": 2}, "on_each_pair's_order": {"agree": 12, "disagree": 0, "too_close_to_tell": 3}, "mean_difference": 2.85, "mean_absolute_difference_as_percent_of_the_mean_size": 22.2, "mean_absolute_difference_in_changes_between_members_as_percent_of_their_mean_size": 26.4}, "ωB97M-V in C-PCM against ωB97M-V": {"on_each_member's_sign": {"agree": 4, "disagree": 0, "too_close_to_tell": 2}, "on_each_pair's_order": {"agree": 9, "disagree": 1, "too_close_to_tell": 5}, "mean_difference": 7.38, "mean_absolute_difference_as_percent_of_the_mean_size": 57.5, "mean_absolute_difference_in_changes_between_members_as_percent_of_their_mean_size": 58.1}}}]}